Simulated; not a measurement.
{"formula": "Cu2NiTe3", "space_group": "P2_1/m", "property": "plasma frequency and Fermi velocity", "method": {"name": "r²SCAN+rVV10", "program": "The DFT code and BoltzTraP2 26.3.1", "known_error": "In our tests on 28 metals, its plasma frequencies missed the measured ones by 13% in the median and were mostly too high, most of all in the magnets Fe and FeSn, at 1.7 and 2.6 times the measured."}, "notes": ["BoltzTraP2 interpolated the bands from 1608 irreducible k-points. The sums over the Fermi surface are at 300 K, without spin–orbit coupling. The plasma frequency is Drude's, unscreened. All electrons are taken to have one mean free path λ, which isn't calculated. Correlations that make electrons heavier are left out."], "values": {"plasma_frequency_eV": 3.6, "rms_fermi_velocity_1e5_m_per_s": 4.03, "resistivity_times_mean_free_path_1e-16_ohm_m2": 16.6, "lowest_plasma_frequency_eV": 2.09, "highest_plasma_frequency_eV": 4.73, "resistivity_times_mean_free_path_along_best_axis_1e-16_ohm_m2": 10.7, "resistivity_times_mean_free_path_along_worst_axis_1e-16_ohm_m2": 38.9}, "structure": {"cell": {"a": 7.405, "b": 3.737, "c": 9.737, "beta": 106.89}, "sites": [["Cu", "2e", 0.1065, 0.25, 0.0885], ["Cu", "2e", 0.6951, 0.25, 0.7113], ["Ni", "2e", 0.5421, 0.25, 0.4277], ["Te", "2e", 0.0669, 0.25, 0.8157], ["Te", "2e", 0.2326, 0.25, 0.4931], ["Te", "2e", 0.466, 0.25, 0.1627]], "relaxed_in": "r²SCAN+rVV10", "starting_structure": "a calculated one from the Open Quantum Materials Database"}, "ground_state": {"method": "r²SCAN+rVV10", "program": "dft", "energy_above_hull_meV_per_atom": 79, "magnetic_order": "none"}, "notes_on_the_results": {"notes": ["The plasma frequency is 4.73 eV along b, 3.48 at 3° from [101] and 2.09 at 19° from [10−1], with a root mean square of 3.60. On their own k-mesh, these sums have 0.65 states per eV and atom at the Fermi level.", "The resistivity times λ is 10.7 × 10⁻¹⁶ Ω m² along b, 16.2 at 4° from [101] and 38.9 at 21° from [10−1], with a harmonic mean of 16.6."]}, "run_times": {"this_property": ["r²SCAN+rVV10 single point with band energies, 8 runs (12 atoms, 168 k-points): from 15 s (bands at 84 k-points) to 38 s (bands at 320 k-points) on 16 vCPUs, summing to 3.6 min.", "BoltzTraP2, band interpolation and Boltzmann transport, 4 runs (12 atoms, 10 bands): from 3 s (84 irreducible k-points) to 12 s (1,608 irreducible k-points) on 4 vCPUs (AMD EPYC), summing to 21 s.", "Together these used 59 vCPU-minutes."]}}